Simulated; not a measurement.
{"formula": "ZrCu", "space_group": "Pm-3m", "property": "phonon-limited electrical resistivity", "method": {"name": "An attempt at harmonic phonons and their coupling to each spin's electrons by linear response in PBEsol, without spin–orbit coupling", "program": "dft", "known_error": "It leaves out magnons and disorder of the spins, and in our tests it gave 0.24 to 0.79 times the measured resistivities of seven magnets that are ordered at 300 K, and Fe's current a polarisation of 21%, against 77% measured in a film (arXiv:2412.20531)."}, "notes": ["It's in PBEsol since we don't run r²SCAN's linear response on magnets.", "The remaining notes are on the crystal's structure and ground state.", "A real form can lie above another if it is made at high pressure or temperature. DFT can also misrank two forms, as r²SCAN puts rutile above anatase, and hcp Co above bcc.", "r²SCAN can give a metal moments that are too large, or that the real one lacks, and can choose the wrong order."], "structure": {"cell": {"a": 3.262}, "sites": [["Zr", "1a", 0, 0, 0], ["Cu", "1b", 0.5, 0.5, 0.5]], "relaxed_in": "r²SCAN", "starting_structure": "a calculated one from the Materials Project"}, "values": {"resistivity_300K_microohm_cm": null}, "ground_state": {"method": "r²SCAN", "program": "dft", "energy_above_hull_meV_per_atom": 46, "magnetic_order": "ferromagnetic"}, "notes_on_the_results": {"notes": ["No value is given. PBEsol loses its moments, so the response would be of another state than the ground state's. Either state may be the real one.", "The remaining notes are on the crystal's structure and ground state.", "Another structure of this formula, one from the Materials Project in space group Cm, lies 25 meV per atom below the crystal."]}, "run_times": {"this_property": ["PBEsol single point (2 atoms, 256 k-points, spin-polarised): 4 s on 4 vCPUs (AMD EPYC).", "PBEsol relaxation, 3 runs (2 atoms): from 9 s (6,912 k-points, 4 steps) to 10 s (2,916 k-points, spin-polarised, 5 steps) on 4 vCPUs (AMD EPYC), summing to 28 s.", "Together these used 2.1 vCPU-minutes."]}}